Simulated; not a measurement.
{"formula": "Ba6RhS", "space_group": "R-3", "property": "electric field gradients and quadrupole couplings", "method": {"name": "r²SCAN", "program": "dft", "known_error": "These runs use the DFT code's usual PAW data, as the ground state did."}, "notes": ["The gradients are for atoms at rest. Vzz is the tensor's principal value of largest size. A coupling is the size of eQVzz/h, for the isotope's tabulated quadrupole moment Q (Stone, IAEA, INDC(NDS)-0833, 2021).", "The gradients are those of the magnetic state, whose order, uneven filling of the orbitals or slight distortion can give a site a gradient or an asymmetry that the structure's symmetry forbids. Where it makes a site's atoms differ, the largest is given. An NQR line leaves out the hyperfine field of that order, which would split it.", "The remaining notes are on the crystal's structure and ground state.", "r²SCAN can give a metal moments that are too large, or that the real one lacks, and can choose the wrong order."], "caution": "Some of these results are doubtful; see the notes after them.", "structure": {"cell": {"a": 7.816, "c": 22.491}, "sites": [["Ba", "18f", 0.0042, 0.352, 0.7473], ["Rh", "3a", 0, 0, 0], ["S", "3b", 0, 0, 0.5]], "relaxed_in": "r²SCAN", "starting_structure": "a calculated one from the Alexandria database"}, "values": {"sites": {"Ba": {"Vzz_1e21_V_per_m2": -12.2, "asymmetry": 0.19, "isotope": "137Ba", "quadrupole_coupling_size_MHz": 69.7, "highest_NQR_line_MHz": 35.1}, "Rh": {"Vzz_1e21_V_per_m2": -0.68, "asymmetry": 0.0}, "S": {"Vzz_1e21_V_per_m2": -0.07, "asymmetry": 0.0, "Vzz_axis": "along c", "isotope": "33S", "quadrupole_coupling_size_MHz": 0.111, "highest_NQR_line_MHz": 0.056}}}, "ground_state": {"method": "r²SCAN", "program": "dft", "energy_above_hull_meV_per_atom": 90, "magnetic_order": "ferromagnetic"}, "notes_on_the_results": {"notes": ["At Ba and Rh, a coarser mesh of k-points may change the gradient by up to a quarter, or by 0.04 × 10²¹ V/m² where it is small."]}, "run_times": {"this_property": ["r²SCAN single point with electric field gradients (8 atoms, 11×11×11 k-mesh, spin-polarised): 4.4 min on 16 vCPUs (Intel Xeon).", "r²SCAN single point with electric field gradients on a coarser k-mesh as a check (8 atoms, 448 k-points, spin-polarised): 92 s on 16 vCPUs (Intel Xeon).", "Together these used 95 vCPU-minutes."]}}